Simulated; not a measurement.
{"formula": "CsLiSO4", "space_group": "Pnma", "property": "point defect", "of": {"defect": "Tm on Li's site"}, "method": {"name": "r²SCAN supercell at one k-point, searched from several starting structures in PBEsol, corrected for its size, and set against HSE06's band edges, with the 4f electrons of Tm held in the core, as many as Tm³⁺ has", "program": "VASP 6.6.1, with our DFT code for the band edges and the permittivity, and pydefect 0.10.1 for the correction", "known_error": "This sort of defect wasn't checked systematically, but donors' levels deeper than 0.1 eV were 0.4 eV from measured ones on average, and anion vacancies' 0.6 eV; any level at which the 4f shell of Tm gains or loses an electron is missing, and so is any charge that needs one; formation energies were 0.5 eV off for Schottky and Frenkel pairs, nearly all in halides, and a like calculation of neutral oxygen vacancies was 0.8 eV off."}, "notes": ["Only the nearest neighbours are listed, so longer bonds may be left out.", "The remaining notes are on the crystal's structure and ground state.", "The gap in r²SCAN is typically 20 to 30% too narrow, by our tests."], "caution": "Some of these results are doubtful; see the notes after them.", "structure": {"cell": {"a": 8.659, "b": 5.456, "c": 9.567}, "sites": [["Cs", "4c", 0.0034, 0.25, 0.2184], ["Li", "4c", 0.3204, 0.25, 0.9171], ["S", "4c", 0.2091, 0.25, 0.5798], ["O", "4c", 0.0391, 0.25, 0.5783], ["O", "4c", 0.2653, 0.25, 0.7255], ["O", "8d", 0.2316, 0.5291, 0.0071]], "relaxed_in": "r²SCAN", "starting_structure": "a measured one from the Crystallography Open Database"}, "values": {"stable_charges": null, "transition_levels": null, "formation_energy_with_fermi_level_at_valence_band_top_eV": null, "formation_energy_with_fermi_level_in_mid_gap_eV": null}, "ground_state": {"method": "r²SCAN", "program": "our DFT code", "energy_above_hull_meV_per_atom": 0, "magnetic_order": "none"}, "notes_on_the_results": {"notes": ["By its imaginary polar vibration the perfect crystal would distort at 0 K, and these numbers are for the undistorted form.", "Charges from +2 to 0 were calculated, in a supercell of 56 atoms whose images lie 10.2 Å apart. There, at one mean-value k-point, away from Γ, VASP relaxed eleven defect structures with PBEsol, and then, with r²SCAN, the best at each charge that the defect held. A relaxation stops, often at its first step in the second functional, once it is predicted to gain under 4 meV more in the first or 8 meV in the second, and that gain is counted. One that runs out of steps may have up to 50 meV left. The size correction (after Kumagai and Oba) uses a static permittivity taken as 6.2 to 8.7 by axis. In our DFT code's perturbation theory with r²SCAN a polar vibration is imaginary, at 39i cm⁻¹, so the crystal has no static permittivity of its own, and that vibration is taken as real and very soft.", "The band edges are HSE06's, by our DFT code, 7.1 eV apart. Aligned by the mean electrostatic potential, HSE06's valence-band top lies 0.84 eV below r²SCAN's, and its conduction-band bottom 0.18 eV above r²SCAN's, whose gap is 6.11 eV with the supercell's settings. Unless it is said below, a deep level stays put while those edges move, so its depth changes by that edge's shift.", "The defect's levels aren't settled, since the perfect crystal itself gains by the distortion that the defect sets off.", "What follows is what came out all the same, and none of it is settled. Started from the distortion around one of the defect's states, the perfect supercell falls by 0.10 eV in PBEsol, and each state's energy may hold a gain of that kind. As the Fermi level rises through the gap, the defect's charge goes from +2 to +1, then 0. (+2/+1) lies 5.06 eV above the valence-band top and 2.07 eV below the conduction-band bottom. (+1/0) lies 6.28 eV above the valence-band top and 0.85 eV below the conduction-band bottom.", "At a charge of +2, it has 6 O at 2.09 to 2.35 Å, where Li had 4 O at 1.90 Å, and lies 0.4 Å off the site, and 2 O atoms have moved 0.8 Å towards the defect's site. At a charge of +1, with one unpaired electron and 84% of the atoms' spin on one Tm, it has 5 O at 2.15 to 2.35 Å, where Li had 4 O at 1.90 Å, and lies 0.3 Å off the site, and 5 O atoms have moved 0.6 to 0.7 Å off their sites. At a charge of 0, it has 5 O at 2.22 to 2.36 Å, where Li had 4 O at 1.90 Å, and lies 0.5 Å off the site, and 4 O atoms have moved 0.6 to 0.9 Å off their sites.", "Formation energy, not settled: 2.98 eV with the Fermi level in mid-gap (−4.14 eV at the valence-band top and 7.19 eV at the conduction-band bottom), under the conditions of growth that favour the defect most, with chemical potentials, counted from the elements at 0 K, of −6.69 eV for Tm and −2.71 eV for Li, in equilibrium with solid Cs₂SO₄ from the Materials Project, solid Tm₂O₃ from the Materials Project, solid Tm₂O₂S from the Materials Project and solid CsTm(SO₄)₂ from Alexandria. Where the energy is below zero, the defect would form until it had moved the Fermi level.", "At a charge of +1 the defect can capture a hole from the valence-band top, which frees 5.06 eV. Its luminescence isn't settled, since its levels aren't, so these numbers are only for information. The atoms then move, by 7.9 amu^½ Å in mass-weighted distance, and give 1.54 eV to phonons, so the emission peaks at 3.52 eV. Of that relaxation, 0.46 eV is the correction for the cell's size, mostly for the ions' polarisation beyond it. The motion and its forces are only those within the cell. By the forces that set off that motion, the phonons' mean energy is 45 meV, and so the Huang–Rhys factor is 34. That makes the band 0.62 eV wide at half its height in the cold, and 0.74 eV at 300 K. The two states' parabolas cross 2.0 eV up, which is the classical barrier to capture without light. Any error in HSE06's gap passes into these energies.", "At a charge of 0 at least one starting structure didn't settle, or rearranged the whole cell, and is left out. The 4f electrons of Tm are held in the core, so any band edge, level or trapping that they would bring is left out. No run was made at a negative charge, since the search stops where PBEsol shows no level of the defect's own for more electrons, so such a state isn't ruled out.", "Another form of this crystal is 1 meV per atom lower, so this one may be unstable to a distortion that this supercell can't hold."]}, "run_times": {"this_property": ["Our DFT code, r²SCAN single point (28 atoms, 24 k-points): 15 s on 4 vCPUs (AMD EPYC).", "Our DFT code, HSE06 single point (28 atoms, 18 k-points): 75 s on 16 vCPUs (AMD EPYC).", "Our DFT code, r²SCAN single point with band energies (28 atoms, 54 k-points, bands at 4 k-points): 20 s on 4 vCPUs (AMD EPYC).", "Our DFT code, r²SCAN DFPT Γ-point phonons, permittivity and Born charges with their ground state (28 atoms, 24 k-points, further k-points of its own for the field's response): 76 s on 16 vCPUs (AMD EPYC).", "pydefect, finite-size charge corrections, 10 runs: 2 to 3 s each on 4 vCPUs (AMD EPYC), summing to 21 s.", "Its runs, timed or not, include those on the perfect crystal, and any on an element, but not those behind its hull of competing phases."]}}